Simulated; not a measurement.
{"formula": "La5B2O2N4", "space_group": "C2/m", "property": "electric field gradients and quadrupole couplings", "method": {"name": "r²SCAN", "program": "dft", "known_error": "In our tests on 74 crystals, 83 quadrupole couplings of various elements lay typically 10% from the measured ones, and within 25% four times in five, though small ones can be far off."}, "notes": ["The gradients are for atoms at rest. Vzz is the tensor's principal value of largest size. A coupling is the size of eQVzz/h, for the isotope's tabulated quadrupole moment Q (Stone, IAEA, INDC(NDS)-0833, 2021). A site's number counts its element's sites in the structure's order."], "caution": "Some of these results are doubtful; see the notes after them.", "values": {"sites": {"La1": {"Vzz_1e21_V_per_m2": -18.3, "asymmetry": 0.11, "isotope": "139La", "quadrupole_coupling_size_MHz": 91.2, "highest_NQR_line_MHz": 19.5}, "La2": {"Vzz_1e21_V_per_m2": -5.22, "asymmetry": 0.96, "isotope": "139La", "quadrupole_coupling_size_MHz": 26.0, "highest_NQR_line_MHz": 5.02}, "La3": {"Vzz_1e21_V_per_m2": -13.8, "asymmetry": 0.6, "isotope": "139La", "quadrupole_coupling_size_MHz": 68.7, "highest_NQR_line_MHz": 14.2}, "B": {"Vzz_1e21_V_per_m2": 1.73, "asymmetry": 0.27, "Vzz_axis": "along b", "isotope": "11B", "quadrupole_coupling_size_MHz": 1.69, "highest_NQR_line_MHz": 0.858}, "O": {"Vzz_1e21_V_per_m2": -1.02, "asymmetry": 0.61, "isotope": "17O", "quadrupole_coupling_size_MHz": 0.632, "highest_NQR_line_MHz": 0.178}, "N1": {"Vzz_1e21_V_per_m2": 1.73, "asymmetry": 0.54, "isotope": "14N", "quadrupole_coupling_size_MHz": 0.853, "highest_NQR_line_MHz": 0.755}, "N2": {"Vzz_1e21_V_per_m2": 2.16, "asymmetry": 0.7, "isotope": "14N", "quadrupole_coupling_size_MHz": 1.07, "highest_NQR_line_MHz": 0.985}}}, "structure": {"cell": {"a": 12.494, "b": 3.652, "c": 9.045, "beta": 106.52}, "sites": [["La", "2a", 0, 0, 0], ["La", "4i", 0.3135, 0, 0.1894], ["La", "4i", 0.3768, 0, 0.6206], ["B", "4i", 0.0542, 0, 0.5897], ["O", "4i", 0.346, 0, 0.9222], ["N", "4i", 0.0274, 0, 0.7412], ["N", "4i", 0.1741, 0, 0.5926]], "relaxed_in": "r²SCAN", "starting_structure": "a calculated one, made by putting other elements into a structure from the Materials Project or the Crystallography Open Database and relaxing it with the learned potential PET-OMat"}, "ground_state": {"method": "r²SCAN", "program": "dft", "energy_above_hull_meV_per_atom": 0, "magnetic_order": "none"}, "notes_on_the_results": {"notes": ["By Löwdin's projections, B's p orbital along the axis of Vzz holds 0.72 electrons, and the two across it 0.79 each on average. These counts move charge from anions to cations, so they compare only between sites with like neighbours, and to about 0.03 electron. In our tests an imbalance of under 0.2 electron followed the gradient poorly.", "At La1, La2, La3, O, N1 and N2, a coarser mesh of k-points may change the gradient by up to a quarter, or by 0.04 × 10²¹ V/m² where it is small.", "Where the asymmetry is near 1, Vzz's sign and axis say little."]}, "run_times": {"this_property": ["r²SCAN single point with electric field gradients, 2 runs (13 atoms): 9 s (480 k-points) and 19 s (960 k-points) on 16 vCPUs (AMD EPYC).", "r²SCAN single point (13 atoms, 480 k-points): 16 s on 16 vCPUs (AMD EPYC).", "Together these used 12 vCPU-minutes."]}}